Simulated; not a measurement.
{"formula": "Bi2S6O21", "space_group": "P-1", "property": "refractive index and optical absorption", "method": {"name": "r²SCAN with spin–orbit coupling, by independent particles, with the shift that would give HSE06's gap without the coupling, and without excitons, local fields or phonons", "program": "dft", "known_error": "In our tests it missed 15 measured gaps of compounds of Tl, Pb or Bi by 0.4 eV on average, mostly too low, and eight refractive indices were 4% too high."}, "notes": ["Each transition is smeared by 0.1 eV, which limits how well an onset is placed.", "The remaining notes are on the crystal's structure and ground state.", "With spin–orbit coupling a gap in r²SCAN is usually too narrow, so it needn't be nearer the real one than the gap without."], "caution": "The crystal's structure or ground state is in some doubt; see the notes after the results.", "structure": {"cell": {"a": 6.623, "b": 10.239, "c": 11.66, "alpha": 90.78, "beta": 96.42, "gamma": 94.46}, "sites": [["Bi", "2i", 0.0821, 0.0927, 0.2639], ["Bi", "2i", 0.3326, 0.4138, 0.7196], ["S", "2i", 0.0812, 0.8112, 0.4512], ["S", "2i", 0.1413, 0.445, 0.2375], ["S", "2i", 0.172, 0.1672, 0.9297], ["S", "2i", 0.2023, 0.6686, 0.9063], ["S", "2i", 0.4268, 0.0694, 0.7733], ["S", "2i", 0.4586, 0.7022, 0.5398], ["O", "2i", 0.0028, 0.9106, 0.1304], ["O", "2i", 0.0054, 0.5087, 0.6904], ["O", "2i", 0.0236, 0.422, 0.1108], ["O", "2i", 0.0314, 0.8035, 0.569], ["O", "2i", 0.0747, 0.2476, 0.6344], ["O", "2i", 0.16, 0.9409, 0.42], ["O", "2i", 0.1761, 0.7761, 0.8259], ["O", "2i", 0.1834, 0.1666, 0.0529], ["O", "2i", 0.206, 0.2969, 0.8826], ["O", "2i", 0.2148, 0.3203, 0.2734], ["O", "2i", 0.2256, 0.703, 0.0254], ["O", "2i", 0.2433, 0.0081, 0.707], ["O", "2i", 0.2609, 0.7162, 0.442], ["O", "2i", 0.306, 0.5423, 0.2217], ["O", "2i", 0.3455, 0.5789, 0.8708], ["O", "2i", 0.3702, 0.0881, 0.9049], ["O", "2i", 0.3736, 0.6258, 0.6294], ["O", "2i", 0.4087, 0.0141, 0.2096], ["O", "2i", 0.4178, 0.3733, 0.5282], ["O", "2i", 0.4577, 0.1683, 0.426], ["O", "2i", 0.4846, 0.1992, 0.7338]], "relaxed_in": "r²SCAN", "starting_structure": "a calculated one from the Materials Project"}, "values": {"refractive_index_at_long_wavelengths": 1.76, "electronic_permittivity": 3.08, "refractive_index_at_589_nm": 1.78, "refractive_index_at_589_nm_by_polarisation": {"at 48° from a": 1.77, "at 41° from c": 1.78, "perpendicular to the ac plane": 1.81}, "birefringence_at_long_wavelengths": 0.036, "birefringence_at_589_nm": 0.04, "abbe_number": 37, "onset_of_direct_absorption_at_1_per_μm_eV": 4.82, "onset_above_band_gap_eV": 0.03, "onset_of_direct_absorption_at_10_per_μm_eV": 5.03, "direct_absorption_at_589_nm_per_μm": 0, "efficiency_of_an_ideal_solar_cell_0.5_μm_thick_by_direct_absorption_percent": 0.0}, "ground_state": {"method": "r²SCAN", "program": "dft", "energy_above_hull_meV_per_atom": 0, "magnetic_order": "none"}, "notes_on_the_results": {"notes": ["Every transition is moved up by 1.05 eV, which without the coupling would make the least direct gap 5.99 eV, as in HSE06. The coupling narrows r²SCAN's least direct gap by 1.16 eV, to 3.78 eV, which the shift makes 4.82 eV. It narrows r²SCAN's band gap by 1.16 eV, and the same change turns the 5.95 eV in HSE06 into 4.80 eV.", "All polarisations reach 1 per μm together, at 4.82 eV.", "Up to 12 eV, the mean ε₂, smoothed, has peaks of 1.8 at 5.3 eV, 2.2 at 7.9 eV, 2.5 at 9.9 eV and 3.3 at 11.4 eV.", "Without the coupling, by the same functional and shift, absorption would reach 1 per μm at 5.99 eV, which is 0.04 eV above its band gap of 5.95 eV; the spread between polarisations would be 0.10 eV; the index at 589 nm would be 1.75; the Abbe number would be 47.6; a film's efficiency would be 0.0%.", "The remaining notes are on the crystal's structure and ground state.", "The ground state's band edges weren't searched for again with spin–orbit coupling, so its gap with that may be too wide.", "Without spin–orbit coupling, a wide gap in r²SCAN of an oxide of Bi is typically within about 10% of the measured edge of absorption."]}, "run_times": {"this_property": ["r²SCAN single point, 2 runs (58 atoms): 15 s (16 k-points) and 37 s (60 k-points) on 16 vCPUs (AMD EPYC).", "HSE06 single point with band energies (58 atoms, 8 k-points, bands at 2 k-points): 48 s on 32 vCPUs (AMD EPYC).", "r²SCAN+SOC single point with band energies (58 atoms, 16 k-points, with a search for the band edges over many further k-points): 67 s on 16 vCPUs (AMD EPYC).", "r²SCAN+SOC single point with independent-particle optics (58 atoms, 12 k-points, 96-point k-mesh for the optics, 338 empty bands): 85 min on 32 vCPUs (AMD EPYC).", "r²SCAN single point with independent-particle optics, 2 runs (58 atoms, 169 empty bands): 6.0 min (12 k-points, 96-point k-mesh for the optics) and 19 min (24 k-points) on 16 vCPUs (AMD EPYC).", "Together these used 53 vCPU-hours."]}}